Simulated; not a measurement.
{"material": "amorphous Zr₂Al₂O₇", "defect": "In in place of Al", "method": "These results are calculated by density functional theory, in the hybrid HSE06 unless a key names another functional. The film is modelled by 6 periodic cells, with no surface, which were chosen from 8 for a low energy and a wide gap. First the learned potential PET-MAD-S 1.6 quenched them from the melt at about 60 K/ps, with springs to keep hot anions from pairing. r²SCAN then aged each by keeping whichever of over 100 local disturbances lowered it, and r²SCAN+rVV10 relaxed it to zero stress. Plain r²SCAN then relaxed its atoms once more. Each site is a random Al atom of a cell. The film only relaxes about the defect, and isn't melted or annealed with it, so an impurity that was there during growth may be bonded otherwise. Our plane-wave PAW DFT code relaxed each charge at fixed volume and spin, first in r²SCAN (500 eV) from distorted starts and from the neighbouring charges' structures, and then in HSE06 (450 eV) from the best of those, at Γ. Spin–orbit coupling and zero-point motion are left out. Charged cells have Kumagai and Oba's correction, and vertical levels that of Gake et al., both in our own code, with the film's dielectric constants from perturbation theory in r²SCAN, at Γ in one to three of its cells.", "known_error": "In our tests, mostly on vacancies, H and main-group guests in oxides and nitrides, a site's thermodynamic level in HSE06 moved by 0.05 eV in VASP at the same structures (root mean square), by 0.2 in a cell four times as large, and by 0.2 with 60% more starts, which moved a mean of six sites by 0.1. Most hardly moved, and a few by 1 eV or more. Those starts moved HSE06's vertical levels by 0.4 eV, and formation energies in both HSE06 and r²SCAN by 0.2, apart from two sites in Si₃N₄. Where we compared them, HSE06's gaps of such cells lay from about 1.5 eV under measured ones (SiO₂ and AlN) to about 1 over (Nb₂O₅), so whether a level near an edge is in a real film's gap isn't settled.", "check_against_measurements": "In HSE06, eleven vertical levels in amorphous oxides were 0.9 eV from measured absorption, photoemission and detrapping energies (root mean square), which misses our bar of 0.6, though an absorption also has the attraction that these leave out. The error in a change was 1.2 eV, against 2.1 for predicting none. HSE06's thermodynamic levels in two silicate glasses failed against redox potentials in melts: under 80% of pairs were in order, and changes were worse than predicting none. A melt compensates each charge and these cells don't, and the errors follow the defect's charge, by about 1 eV for each unit.", "definitions": "A level is the Fermi level at which two relaxed charges are equal in energy, whatever barrier lies between them. A vertical level keeps the atoms of its first charge, and has no attraction between electron and hole. Each method's edges are its own highest filled and lowest empty levels of the same cell with nothing added. They can be tail states, and they and the film's own traps can lie on the miscoordinated atoms that a fast quench leaves. U is the level at which a charge gains an electron less that at which it loses one. It is given only at sites where every carrier is on or beside the defect, and the spin on the In changes in both steps with no bond between anions made or broken, so its mean needn't be the difference of the mean levels. A carrier counts as spread if under about half of it lies in a sphere of 15 atoms' volume. So small a cell can't hold a shallow, hydrogen-like state. A state with no unpaired electron is spin-restricted. Each method has its own state of each charge, which is the lowest that it found, except that one with a spread carrier has to be 0.7 eV lower to count, and one with a carrier trapped elsewhere 0.5 eV. Charges that weren't tried can be lower, as the film itself can trap further carriers. A bond is any contact within 0.45 Å of the covalent radii's sum that no third atom bridges at over 80°. Formation energies have the Fermi level at the method's own valence edge, and exchange atoms with tetragonal In and fcc Al. They leave out what the glass itself gained, where undoing the defect shows a gain. If the In held all the change, its formal valence would be the charge plus 3. An atom's spin or share is that in its Voronoi cell.", "charges_tried": ["+1", "0", "−1", "−2"], "site": "1 of 6", "place_angstrom": [6.32, 3.26, 4.87], "bonds_of_the_Al_that_was_there_in_r2scan": "O at 1.78, O at 1.79, O at 1.81, O at 1.82, O at 2.01 Å", "the_host_cells_atoms_by_number_of_bonds_in_r2scan": {"Al": {"4": 6, "5": 12, "6": 2}, "O": {"3": 49, "4": 20, "5": 1}, "Zr": {"5": 1, "6": 5, "7": 11, "8": 3}}, "structure_before_relaxing_made_from_the_r2scan_host": {"lattice_angstrom": [[10.687, 0.014, -0.02], [0.013, 10.925, -0.003], [-0.019, -0.003, 10.468]], "positions_angstrom": {"Al1": [6.76, 8.61, 7.38], "Al2": [6.93, 5.65, 7.02], "Al3": [1.57, 10.05, 5.78], "Al4": [-0.47, 3.11, 3.59], "Al5": [4.49, 10.68, 9.73], "Al6": [6.2, 10.56, 2.06], "Al7": [4.22, 9.47, 6.69], "Al8": [9.28, 9.75, 7.52], "Al9": [1.66, 5.19, 5.63], "Al10": [7.29, 9.53, 4.71], "Al11": [7.59, 9.87, 10.31], "Al12": [4.49, 6.7, 8.56], "Al13": [7.41, 6.09, 4.16], "Al14": [9.52, 4.32, 1.08], "Al15": [3.92, 2.64, 0.07], "Al16": [1.07, 5.98, 2.55], "Al17": [9.47, 0.79, 5.26], "Al18": [4.49, 6.58, 5.16], "Al19": [0.92, 8.93, 2.6], "O20": [3.4, 10.61, 5.44], "O21": [5.0, 8.1, 7.64], "O22": [8.96, 2.8, 2.08], "O23": [4.42, 8.3, 1.84], "O24": [9.03, 2.48, 4.87], "O25": [7.28, 6.44, 2.33], "O26": [1.85, 5.67, 0.85], "O27": [8.64, 0.37, 6.73], "O28": [8.76, 5.89, 5.44], "O29": [1.59, 9.46, 4.12], "O30": [7.3, 7.07, 8.02], "O31": [1.84, 4.18, 7.26], "O32": [-0.1, 4.56, 2.58], "O33": [3.35, 9.39, 9.82], "O34": [4.6, 3.74, 5.22], "O35": [5.9, 10.43, 0.28], "O36": [7.5, 9.87, 8.48], "O37": [0.56, 0.66, 5.73], "O38": [7.86, 1.96, 8.69], "O39": [0.34, 3.85, 5.24], "O40": [8.67, 10.65, 4.12], "O41": [4.57, 6.05, 3.49], "O42": [3.37, 0.95, -0.08], "O43": [6.15, 1.55, 5.48], "O44": [7.76, 4.23, 10.83], "O45": [3.23, 2.04, 6.56], "O46": [9.56, 6.17, 0.76], "O47": [4.72, 6.81, 10.28], "O48": [3.39, 5.73, 6.22], "O49": [5.83, 9.82, 3.61], "O50": [10.38, 10.58, 8.75], "O51": [10.85, 1.46, 3.15], "O52": [6.22, 6.38, 5.51], "O53": [2.86, 2.98, 1.46], "O54": [1.32, 1.43, 8.67], "O55": [3.83, 11.28, 2.9], "O56": [-0.14, 3.57, 10.28], "O57": [8.04, 7.96, 3.96], "O58": [2.02, 7.59, 2.29], "O59": [8.65, 0.41, 0.11], "O60": [5.28, 2.63, 3.27], "O61": [5.44, 5.22, 8.05], "O62": [10.5, 7.3, 3.24], "O63": [6.11, 9.84, 6.15], "O64": [4.06, 8.25, 5.14], "O65": [10.73, 9.19, 6.3], "O66": [0.7, 6.62, 6.08], "O67": [2.1, 5.26, 3.86], "O68": [5.67, 2.58, 10.62], "O69": [5.45, 2.52, 7.94], "O70": [8.13, 8.13, -0.07], "O71": [1.08, 8.46, 9.91], "O72": [8.28, 4.87, 8.16], "O73": [7.13, 3.94, 6.31], "O74": [0.46, 0.96, 0.63], "O75": [10.11, 9.51, 1.95], "O76": [4.85, 10.79, 8.02], "O77": [7.09, 1.13, 2.26], "O78": [2.7, 6.63, 8.82], "O79": [5.02, 4.55, 1.55], "O80": [10.09, 2.78, 7.62], "O81": [0.17, 5.92, 8.7], "O82": [8.25, 8.75, 6.21], "O83": [7.69, 9.65, 1.75], "O84": [3.33, 3.76, 9.31], "O85": [1.99, 10.05, 1.59], "O86": [2.6, 2.41, 3.89], "O87": [2.4, 9.23, 7.21], "O88": [7.17, 4.32, 3.7], "O89": [9.74, 8.08, 8.17], "Zr90": [3.94, 3.85, 7.23], "Zr91": [2.01, 1.23, 2.18], "Zr92": [6.78, 3.53, 9.09], "Zr93": [1.47, 4.69, 9.6], "Zr94": [6.59, 0.8, 7.35], "Zr95": [9.14, 0.49, 2.08], "Zr96": [9.2, 3.98, 6.33], "Zr97": [3.71, 4.08, 3.12], "Zr98": [3.67, 9.29, 3.45], "Zr99": [9.92, 1.6, 9.38], "Zr100": [9.8, 7.68, 5.22], "Zr101": [2.82, 7.72, 0.36], "Zr102": [8.96, 6.59, 9.25], "Zr103": [1.26, 2.2, 6.86], "Zr104": [5.43, 6.49, 1.69], "Zr105": [4.16, 1.43, 4.74], "Zr106": [1.51, 10.52, 9.91], "Zr107": [8.81, 7.86, 1.89], "Zr108": [6.8, 3.1, 1.9], "Zr109": [1.06, 7.73, 7.9], "In110": [6.32, 3.26, 4.87]}}, "gap_in_hse06_ev": 5.54, "gap_in_r2scan_ev": 4.32, "levels": [{"charges": "+1/0", "above_valence_edge_in_hse06_ev": 0.7, "below_conduction_edge_in_hse06_ev": 4.84, "above_valence_edge_in_r2scan_ev": 0.08, "notes_on_hse06": ["Here the spin changes on the atoms beside the In, and hardly on the In itself."]}, {"charges": "0/−1", "above_valence_edge_in_hse06_ev": 4.87, "below_conduction_edge_in_hse06_ev": 0.67, "above_valence_edge_in_r2scan_ev": 3.92}, {"charges": "−1/−2", "above_valence_edge_in_hse06_ev": 3.6, "below_conduction_edge_in_hse06_ev": 1.94, "above_valence_edge_in_r2scan_ev": 2.72}, {"charges": "0/−2", "above_valence_edge_in_hse06_ev": 4.24, "below_conduction_edge_in_hse06_ev": 1.31, "above_valence_edge_in_r2scan_ev": 3.32}], "vertical_levels": [{"from_charge": "+1", "to_charge": "0", "above_valence_edge_in_hse06_ev": 2.5, "below_conduction_edge_in_hse06_ev": 3.04}, {"from_charge": "−1", "to_charge": "0", "above_valence_edge_in_hse06_ev": 2.51, "below_conduction_edge_in_hse06_ev": 3.03}, {"from_charge": "−1", "to_charge": "−2", "above_valence_edge_in_hse06_ev": 5.05, "below_conduction_edge_in_hse06_ev": 0.49}, {"from_charge": "−2", "to_charge": "−1", "above_valence_edge_in_hse06_ev": 2.0, "below_conduction_edge_in_hse06_ev": 3.54}], "u_by_charge_in_hse06_ev": {"−1": -1.26}, "states_in_hse06": [{"charge": "+1", "unpaired_electrons": 1, "carriers": "on or beside the defect", "lowest_of_the_charges_tried_at_fermi_levels": "below 0.70 eV", "formation_energy_in_r2scan_ev": 4.52, "correction_included_in_hse06_ev": 0.28, "bonds_of_the_added_In": "O at 2.02, O at 2.03, O at 2.03, O at 2.24, O at 2.26, O at 2.33 Å", "atoms_with_most_spin": [{"atom": "O34", "spin": 0.49, "from_the_added_atom_angstrom": 2.3, "bonds": "Zr at 2.22, Zr at 2.29, In at 2.33, Zr at 2.41 Å"}, {"atom": "O60", "spin": 0.45, "from_the_added_atom_angstrom": 2.3, "bonds": "Zr at 2.17, Zr at 2.20, Zr at 2.25, In at 2.26 Å"}], "other_minima": [{"uncorrected_energy_over_this_in_hse06_ev": -0.22, "unpaired_electrons": 1, "carriers": "some trapped elsewhere in the film"}, {"uncorrected_energy_over_this_in_hse06_ev": 0.32, "unpaired_electrons": 1, "carriers": "some trapped elsewhere in the film"}, {"uncorrected_energy_over_this_in_hse06_ev": 0.74, "unpaired_electrons": 1, "carriers": "some trapped elsewhere in the film"}], "unpaired_electrons_tried_in_either_method": [1], "starts": {"HSE06": 5, "r²SCAN": 12}, "largest_force_ev_per_angstrom": 0.032, "relaxed_positions_of_atoms_that_moved_over_0.15_angstrom": {"Al16": [0.89, 5.98, 2.51], "Al19": [0.98, 9.12, 2.53], "O23": [4.09, 8.18, 1.95], "O25": [7.17, 6.66, 2.32], "O26": [1.97, 5.56, 0.84], "O28": [8.62, 5.92, 5.59], "O34": [4.58, 3.71, 4.96], "O40": [8.57, 10.77, 4.15], "O43": [6.02, 1.3, 5.52], "O48": [3.4, 5.57, 6.11], "O58": [1.49, 7.59, 1.98], "O62": [10.26, 7.04, 3.39], "O70": [8.28, 8.21, -0.02], "O72": [8.42, 4.94, 8.25], "O73": [7.27, 3.93, 6.55], "O75": [10.07, 9.56, 2.17], "O88": [7.3, 4.49, 3.48], "Zr96": [9.34, 4.11, 6.48], "Zr97": [3.58, 4.15, 3.03], "Zr98": [3.78, 9.35, 3.56], "Zr108": [6.76, 3.2, 1.76], "In110": [6.8, 3.02, 4.79]}}, {"charge": "0", "unpaired_electrons": 0, "lowest_of_the_charges_tried_at_fermi_levels": "above 0.70 eV and below 4.24 eV", "formation_energy_in_r2scan_ev": 4.6, "bonds_of_the_added_In": "O at 2.03, O at 2.04, O at 2.04, O at 2.22, O at 2.24, O at 2.38 Å", "unpaired_electrons_tried_in_either_method": [0], "starts": {"HSE06": 3, "r²SCAN": 13}, "largest_force_ev_per_angstrom": 0.023, "relaxed_positions_of_atoms_that_moved_over_0.15_angstrom": {"Al16": [0.92, 5.95, 2.52], "Al19": [0.99, 9.11, 2.54], "O23": [4.08, 8.15, 1.97], "O25": [7.16, 6.68, 2.3], "O28": [8.62, 5.93, 5.6], "O43": [6.06, 1.29, 5.5], "O58": [1.5, 7.58, 1.98], "O62": [10.27, 7.03, 3.38], "O70": [8.31, 8.2, -0.04], "O72": [8.41, 4.93, 8.24], "O73": [7.26, 3.93, 6.54], "O75": [10.08, 9.55, 2.16], "O88": [7.31, 4.51, 3.48], "Zr96": [9.32, 4.08, 6.44], "Zr98": [3.78, 9.37, 3.55], "In110": [6.64, 3.11, 4.79]}}, {"charge": "−1", "unpaired_electrons": 1, "carriers": "on or beside the defect", "formation_energy_in_r2scan_ev": 8.52, "correction_included_in_hse06_ev": -0.04, "bonds_of_the_added_In": "O at 2.09, O at 2.12, O at 2.30, O at 2.34, O at 2.39, O at 2.43 Å", "atoms_with_most_spin": [{"atom": "In110", "spin": 0.35}, {"atom": "Zr108", "spin": 0.17, "from_the_added_atom_angstrom": 3.0, "bonds": "O at 2.02, O at 2.03, O at 2.11, O at 2.12, O at 2.19, O at 2.24 Å"}, {"atom": "O88", "spin": 0.14, "from_the_added_atom_angstrom": 2.3, "bonds": "Al at 1.79, Al at 1.98, Zr at 2.33, In at 2.34 Å"}, {"atom": "O60", "spin": 0.13, "from_the_added_atom_angstrom": 2.4, "bonds": "Zr at 2.10, Zr at 2.11, Zr at 2.18, In at 2.43 Å"}], "other_minima": [{"uncorrected_energy_over_this_in_hse06_ev": 0.24, "unpaired_electrons": 1}, {"uncorrected_energy_over_this_in_hse06_ev": 0.25, "unpaired_electrons": 1, "carriers": "some trapped elsewhere in the film"}], "unpaired_electrons_tried_in_either_method": [1], "starts": {"HSE06": 3, "r²SCAN": 16}, "largest_force_ev_per_angstrom": 0.028, "relaxed_positions_of_atoms_that_moved_over_0.15_angstrom": {"Al4": [-0.81, 3.31, 3.61], "Al13": [7.65, 6.2, 4.28], "Al15": [3.83, 2.58, -0.05], "Al16": [0.91, 5.91, 2.51], "Al19": [0.96, 9.08, 2.55], "O22": [8.77, 2.82, 2.07], "O23": [4.14, 8.13, 1.98], "O28": [8.69, 6.18, 6.01], "O32": [-0.05, 4.4, 2.4], "O34": [4.53, 3.65, 5.09], "O42": [3.35, 0.89, -0.22], "O43": [6.07, 1.34, 5.46], "O51": [10.67, 1.52, 3.15], "O55": [3.65, 11.28, 2.98], "O58": [1.53, 7.55, 2.01], "O60": [5.04, 2.5, 3.01], "O62": [10.26, 7.0, 3.4], "O68": [5.58, 2.53, 10.45], "O70": [8.29, 8.17, -0.02], "O73": [7.18, 3.97, 6.5], "O75": [10.05, 9.5, 2.16], "O85": [1.91, 10.18, 1.56], "O88": [8.5, 4.63, 4.15], "Zr91": [1.86, 1.33, 2.23], "Zr92": [6.8, 3.57, 8.93], "Zr96": [9.23, 4.14, 6.31], "Zr108": [6.62, 2.96, 1.67], "In110": [6.73, 3.17, 4.62]}}, {"charge": "−2", "unpaired_electrons": 0, "carriers": "on or beside the defect", "lowest_of_the_charges_tried_at_fermi_levels": "above 4.24 eV", "formation_energy_in_r2scan_ev": 11.24, "correction_included_in_hse06_ev": 0.11, "bonds_of_the_added_In": "O at 2.09, O at 2.16, O at 2.31, O at 2.50, Zr at 2.86, Al at 2.91 Å", "other_minima": [{"uncorrected_energy_over_this_in_hse06_ev": 0.33, "unpaired_electrons": 0}], "unpaired_electrons_tried_in_either_method": [0, 2], "starts": {"HSE06": 3, "r²SCAN": 34}, "largest_force_ev_per_angstrom": 0.019, "relaxed_positions_of_atoms_that_moved_over_0.15_angstrom": {"Al2": [7.05, 5.75, 7.15], "Al4": [-0.86, 3.7, 3.76], "Al17": [9.56, 0.86, 5.12], "O22": [8.85, 2.98, 2.28], "O24": [9.05, 2.59, 4.98], "O28": [8.85, 6.22, 6.6], "O30": [7.17, 7.15, 8.24], "O32": [-0.01, 4.58, 2.45], "O34": [4.44, 3.63, 5.12], "O44": [7.66, 4.06, 10.87], "O51": [10.68, 1.13, 3.28], "O53": [2.69, 2.92, 1.45], "O55": [3.64, 11.22, 2.96], "O60": [4.98, 2.43, 3.0], "O72": [8.22, 4.88, 8.51], "O73": [7.26, 4.01, 6.54], "O86": [2.45, 2.38, 3.92], "O88": [8.9, 5.2, 4.39], "Zr91": [1.83, 1.21, 2.32], "Zr96": [9.29, 4.21, 6.49], "Zr100": [9.74, 7.54, 5.35], "Zr108": [6.65, 2.96, 1.81], "In110": [6.69, 3.34, 4.65]}}]}